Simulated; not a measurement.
{"formula": "Tm3GaO6", "space_group": "Cmc2_1", "property": "refractive index and optical absorption", "method": {"name": "r²SCAN by independent particles, moved to HSE06's gap, without excitons, local fields, phonons or spin–orbit coupling", "program": "our DFT code", "known_error": "We have no test with 4f electrons held in the core, and in our tests on 54 other crystals with direct gaps over 1.2 eV, it missed the refractive index measured below the gap by 3% on average."}, "notes": ["The 4f electrons of Tm are held in the core, so every transition from or to them is missing, and the real crystal can absorb light below these onsets.", "The remaining notes are on the crystal's structure and ground state.", "Tm is calculated as trivalent, with its 4f electrons held in the core, so their moment and levels are left out. Its PAW file is pslibrary's, regenerated with an added f projector that was set by agreement with VASP.", "Tm's empty 4f level may really lie below the conduction band, and narrow the gap.", "The gap in r²SCAN is usually too narrow, unless a real 4f level lies inside it."], "values": {"refractive_index_at_long_wavelengths": 1.9, "electronic_permittivity": 3.62, "refractive_index_at_589_nm": 1.93, "refractive_index_at_589_nm_by_polarisation": {"along a": 1.92, "along b": 1.92, "along c": 1.95}, "birefringence_at_long_wavelengths": 0.034, "birefringence_at_589_nm": 0.036, "abbe_number": 50, "onset_of_direct_absorption_at_1_per_μm_eV": 5.54, "onset_above_band_gap_eV": 0.2, "onset_of_direct_absorption_at_10_per_μm_eV": 6.26, "direct_absorption_at_589_nm_per_μm": 0, "efficiency_of_an_ideal_solar_cell_0.5_μm_thick_by_direct_absorption_percent": 0.0}, "structure": {"cell": {"a": 8.674, "b": 10.874, "c": 5.319}, "sites": [["Tm", "4a", 0, 0.1015, 0], ["Tm", "8b", 0.1929, 0.3951, 0.0493], ["Ga", "4a", 0, 0.3063, 0.5787], ["O", "4a", 0, 0.2839, 0.2379], ["O", "4a", 0, 0.462, 0.7271], ["O", "8b", 0.1596, 0.235, 0.7617], ["O", "8b", 0.1606, 0.0178, 0.275]], "relaxed_in": "r²SCAN", "starting_structure": "a calculated one from the Alexandria database"}, "ground_state": {"method": "r²SCAN", "program": "our DFT code", "energy_above_hull_meV_per_atom": 7, "magnetic_order_without_4f_moments": "none"}, "notes_on_the_results": {"notes": ["Every transition is moved up by 1.04 eV, which makes the least direct gap 5.46 eV, as in HSE06. The band gap in HSE06 is 5.34 eV, and without phonons nothing is absorbed between the two.", "The transition across r²SCAN's least direct gap, at Γ, is allowed: its Kane energy 2|p|²/m is 1.11 eV, as a mean over polarisations (0.00 along a, 0.00 along b and 3.3 along c).", "Some polarisation reaches 1 per μm at 5.46 eV, and at 5.68 eV all of them do, a spread of 0.21 eV. By axis, it is first reached at 5.56 eV along a, 5.68 eV along b and 5.46 eV along c.", "The onsets share the error of HSE06's gap. In our tests on crystals other than halides to which it gave 4 to 6 eV, HSE06 missed 14 measured band gaps by 0.4 eV on average, nearly always too narrow, and 28 edges of absorption by as much, either way."]}, "run_times": {"this_property": ["Our DFT code, HSE06 single point with band energies (20 atoms, 36 k-points, bands at 4 k-points): 4.5 min on 16 vCPUs (Intel Xeon).", "Our DFT code, r²SCAN single point with independent-particle optics (20 atoms, 64 k-points, 169 bands, k·p interpolation between the k-points): 2.4 min on 4 vCPUs (Intel Xeon).", "Our DFT code, r²SCAN single point with independent-particle optics (20 atoms, 64 k-points, 1 k-point for the optics, 64 empty bands): 46 s on 4 vCPUs (Intel Xeon).", "Together these used 85 vCPU-minutes."]}}